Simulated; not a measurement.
{"formula": "Rb3Zr2P5S18", "space_group": "Cc", "property": "band gap under pressure", "method": {"name": "r²SCAN+rVV10, from cells of slightly less and more volume with the shape and atoms relaxed, at 0 K", "program": "dft", "known_error": "In our tests of r²SCAN on nine mostly stiff crystals without moments, the gap's dE/d ln V was on average 1.0 eV from the measured one and its dE/dP 7 meV per GPa, though a soft crystal's error per GPa can be many times that."}, "notes": ["The remaining notes are on the crystal's structure and ground state.", "The gap in r²SCAN+rVV10 is typically 20 to 30% too narrow, by our tests."], "caution": "Some of these results are doubtful; see the notes after them.", "values": {"gap_slope_with_pressure_meV_per_GPa": 8.3, "gap_slope_with_log_volume_eV": -0.12, "least_direct_gap_slope_with_log_volume_eV": 0.09, "hydrostatic_bulk_modulus_GPa": 15.0}, "structure": {"cell": {"a": 9.371, "b": 9.674, "c": 33.649, "beta": 95.98}, "sites": [["Rb", "4a", 0, 0.1003, 0], ["Rb", "4a", 0.0302, 0.4215, 0.2056], ["Rb", "4a", 0.4466, 0.1067, 0.8887], ["Zr", "4a", 0.0959, 0.058, 0.7896], ["Zr", "4a", 0.4772, 0.2992, 0.0973], ["P", "4a", 0.0636, 0.2144, 0.8757], ["P", "4a", 0.0677, 0.1305, 0.6931], ["P", "4a", 0.1029, 0.2729, 0.5113], ["P", "4a", 0.1797, 0.4666, 0.0786], ["P", "4a", 0.2709, 0.2265, 0.3088], ["S", "4a", 0.0542, 0.2176, 0.3027], ["S", "4a", 0.0715, 0.0082, 0.8655], ["S", "4a", 0.1394, 0.2899, 0.9278], ["S", "4a", 0.1509, 0.2931, 0.8277], ["S", "4a", 0.1446, 0.5077, 0.0161], ["S", "4a", 0.163, 0.2215, 0.4589], ["S", "4a", 0.1802, 0.2382, 0.7386], ["S", "4a", 0.1867, 0.2595, 0.0848], ["S", "4a", 0.1869, 0.1031, 0.6463], ["S", "4a", 0.2061, 0.1711, 0.5587], ["S", "4a", 0.3247, 0.3925, 0.277], ["S", "4a", 0.3357, 0.2397, 0.371], ["S", "4a", 0.3507, 0.0434, 0.2903], ["S", "4a", 0.3761, 0.4535, 0.5978], ["S", "4a", 0.3906, 0.2639, 0.1697], ["S", "4a", 0.3947, 0.2479, 0.0216], ["S", "4a", 0.5209, 0.4481, 0.7192], ["S", "4a", 0.5183, 0.0367, 0.1089]], "relaxed_in": "r²SCAN+rVV10", "starting_structure": "a measured one from the Crystallography Open Database"}, "ground_state": {"method": "r²SCAN+rVV10", "program": "dft", "energy_above_hull_meV_per_atom": 0, "band_gap_eV": 2.21, "magnetic_order": "none"}, "notes_on_the_results": {"notes": ["With 2% less and more volume (steps of 0.02 in ln V), and the shape and atoms relaxed, the pressure changes by +0.32 and −0.28 GPa, which is a bulk modulus of 15.0 GPa. Each 1% of volume changes a by 0.49%, b by 0.30% and c by 0.21%, and the angles too.", "The r²SCAN+rVV10 gap changes by +4 meV when squeezed and by −1 meV when stretched, so dE/d ln V is −0.12 eV and dE/dP is 8.3 meV per GPa. The two sides differ, so that slope is rough.", "The least direct gap changes by −1 meV when squeezed and by +3 meV when stretched, so its dE/d ln V is 0.09 eV and its dE/dP is −5.9 meV per GPa. The two sides differ, so that slope is rough.", "A slope of under 1 eV in the volume is within the method's error, so even its sign is unsure."]}, "run_times": {"this_property": ["r²SCAN+rVV10 relaxation in a fixed cell, 9 runs (56 atoms, 32 k-points): from 39 s (1 step) to 4.7 min (8 steps) on 16 vCPUs, summing to 26 min.", "r²SCAN+rVV10 single point with band energies, 3 runs (56 atoms, 15 k-points): from 24 s (bands at 23 k-points) to 57 s (bands at 25 k-points) on 16 vCPUs, summing to 1.8 min.", "Together these used 7.5 vCPU-hours."]}}